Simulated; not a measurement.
{"formula": "CuMg2(AsO4)2", "space_group": "P-1", "property": "phonon spectrum", "method": {"name": "harmonic phonons by finite displacements in r²SCAN", "program": "The DFT code for the forces and phonopy 4.13 for the interpolation, with our own scripts for the force constants and sums", "known_error": "In our tests of r²SCAN on magnetic insulators, mostly with a U, the highest optical frequency at Γ, without any longitudinal shift, was typically 1% from the measured one and at worst 35% (17 crystals), and the entropy, which lacks the spins' part, up to 22% too low (4)."}, "notes": ["The force constants are from frozen waves at 8 distinct wavevectors, on a superlattice that is at least 10 Å across.", "The LO–TO splitting is from Born charges and ε∞ found by perturbation theory with PBEsol+U, on the crystal as relaxed in PBEsol+U, with a U of 7 eV on Cu, so the longitudinal modes and the highest frequency are less sure than the rest.", "The optical frequencies at Γ are without the shift of the longitudinal modes.", "The sums over the modes are given whether or not the crystal survives to each temperature, and leave out anharmonicity, thermal expansion and the spins' part.", "An instability between the calculated wavevectors could be missed, as could a weak one to a uniform strain.", "The Debye temperature is that of a Debye spectrum with the same mean frequency, and can lie far from the usual one, which rests on the sound waves.", "The dispersion's lines are in the reciprocal axes of the conventional cell, and run from Γ up to the wave that doubles the primitive cell. A point with * is interpolated, which is least sure for the lowest branches, and can make a real mode imaginary. At ζ = 0 the longitudinal modes have their shift for that direction.", "Wavevectors q are in the reciprocal axes of the conventional cell.", "The remaining notes are on the crystal's structure and ground state.", "r²SCAN can choose the wrong magnetic order, or give one to a crystal that really has none."], "caution": "The crystal's structure or ground state is in some doubt; see the notes after the results.", "values": {"has_imaginary_modes": false, "highest_frequency_cm-1": 941, "optical_frequencies_at_gamma_cm-1": [118, 118, 149, 172, 180, 183, 200, 214, 237, 261, 274, 287, 288, 296, 312, 331, 350, 376, 384, 410, 427, 434, 476, 492, 513, 519, 536, 562, 763, 767, 796, 796, 835, 878, 883, 895], "highest_longitudinal_frequency_at_gamma_cm-1": 936, "frequencies_at_zone_boundary_cm-1": {"q = (0, 0, 1/2)": [57, 79, 95, 110, 114, 132, 169, 185, 197, 218, 229, 240, 241, 255, 277, 296, 296, 327, 333, 371, 371, 386, 400, 427, 438, 477, 482, 532, 534, 552, 578, 763, 766, 795, 832, 860, 878, 892, 904], "q = (1/2, 0, 1/2)": [80, 110, 124, 133, 136, 149, 174, 176, 189, 197, 214, 222, 226, 254, 276, 281, 294, 316, 334, 335, 352, 392, 406, 423, 457, 462, 497, 530, 550, 570, 574, 778, 793, 795, 821, 838, 872, 905, 906], "q = (1/2, 1/2, 0)": [80, 106, 114, 120, 145, 153, 159, 175, 195, 200, 210, 213, 218, 240, 278, 285, 288, 307, 320, 360, 373, 393, 414, 444, 446, 486, 490, 526, 539, 559, 568, 780, 784, 796, 814, 848, 883, 890, 899], "q = (0, 1/2, 0)": [84, 96, 107, 124, 131, 142, 157, 172, 179, 206, 216, 225, 238, 273, 278, 309, 309, 328, 342, 347, 371, 374, 395, 445, 451, 462, 487, 510, 546, 548, 583, 761, 770, 795, 798, 839, 881, 885, 941], "q = (0, 1/2, 1/2)": [85, 107, 122, 129, 141, 166, 176, 178, 197, 204, 214, 221, 234, 251, 275, 292, 317, 330, 334, 348, 364, 368, 415, 429, 453, 469, 479, 519, 537, 555, 581, 762, 769, 793, 800, 835, 880, 899, 936], "q = (1/2, 0, 0)": [89, 91, 105, 127, 140, 151, 153, 190, 194, 208, 213, 220, 227, 238, 261, 269, 301, 311, 349, 353, 385, 386, 388, 432, 445, 474, 493, 535, 556, 559, 565, 775, 790, 798, 822, 834, 876, 903, 906], "q = (1/2, 1/2, 1/2)": [98, 117, 121, 121, 136, 158, 174, 181, 190, 210, 214, 217, 228, 236, 246, 279, 307, 314, 343, 348, 366, 379, 402, 425, 463, 477, 497, 524, 537, 562, 570, 781, 786, 795, 818, 840, 883, 895, 899]}, "dispersion_cm-1": {"(ζ, 0, 0)": {"ζ = 0": [0, 0, 0, 118, 119, 149, 172, 182, 183, 200, 215, 243, 265, 275, 287, 296, 299, 312, 331, 350, 376, 385, 410, 434, 443, 476, 512, 519, 528, 536, 581, 763, 793, 796, 814, 835, 878, 895, 918], "ζ = 1/4*": [53, 63, 100, 119, 130, 147, 160, 180, 198, 208, 210, 222, 245, 260, 268, 282, 297, 320, 340, 355, 376, 386, 410, 420, 448, 474, 509, 516, 540, 553, 577, 768, 792, 797, 818, 833, 881, 893, 915], "ζ = 1/2": [89, 91, 105, 127, 140, 151, 153, 190, 194, 208, 213, 220, 227, 238, 261, 269, 301, 311, 349, 353, 385, 386, 388, 432, 445, 474, 493, 535, 556, 559, 565, 775, 790, 798, 822, 834, 876, 903, 906]}, "(0, ζ, 0)": {"ζ = 0": [0, 0, 0, 118, 119, 149, 172, 181, 183, 200, 215, 247, 264, 282, 287, 290, 296, 321, 331, 350, 376, 389, 410, 431, 434, 476, 499, 519, 536, 556, 583, 763, 767, 796, 797, 842, 878, 895, 930], "ζ = 1/4*": [50, 56, 92, 114, 134, 145, 158, 172, 189, 206, 216, 235, 249, 272, 284, 294, 308, 319, 344, 357, 367, 380, 410, 426, 446, 473, 491, 516, 536, 556, 583, 762, 769, 795, 798, 840, 881, 888, 936], "ζ = 1/2": [84, 96, 107, 124, 131, 142, 157, 172, 179, 206, 216, 225, 238, 273, 278, 309, 309, 328, 342, 347, 371, 374, 395, 445, 451, 462, 487, 510, 546, 548, 583, 761, 770, 795, 798, 839, 881, 885, 941]}, "(0, 0, ζ)": {"ζ = 0": [0, 0, 0, 118, 121, 149, 172, 182, 183, 200, 215, 241, 262, 274, 287, 296, 304, 331, 334, 357, 376, 388, 410, 430, 434, 476, 502, 519, 536, 544, 576, 763, 767, 796, 824, 861, 878, 895, 898], "ζ = 1/4*": [33, 48, 75, 112, 121, 138, 168, 180, 201, 207, 217, 238, 258, 259, 283, 292, 310, 327, 342, 354, 374, 384, 418, 421, 435, 476, 492, 526, 535, 549, 577, 763, 766, 796, 828, 861, 878, 893, 902], "ζ = 1/2": [57, 79, 95, 110, 114, 132, 169, 185, 197, 218, 229, 240, 241, 255, 277, 296, 296, 327, 333, 371, 371, 386, 400, 427, 438, 477, 482, 532, 534, 552, 578, 763, 766, 795, 832, 860, 878, 892, 904]}}, "density_of_states": {"bin_width_cm-1": 50, "percent_of_modes": [0, 4, 9, 10, 10, 7, 8, 7, 6, 6, 6, 4, 0, 0, 0, 8, 5, 6, 2]}, "mean_frequency_cm-1": 413, "mean_frequency_by_element_cm-1": {"Cu": 208, "Mg": 321, "As": 332, "O": 482}, "debye_temperature_of_the_mean_frequency_K": 792, "widest_gap_cm-1": 164, "branch_groups": [{"branches": 31, "range_cm-1": [0, 597], "kinetic_energy_percent": {"O": 55, "Mg": 19, "As": 16}}, {"branches": 8, "range_cm-1": [761, 941], "kinetic_energy_percent": {"O": 86, "As": 14}}], "zero_point_energy_meV_per_atom": 76.8, "vibrational_free_energy_meV_per_atom": {"50 K": 77, "100 K": 75, "200 K": 68, "298 K": 53, "600 K": -26, "1000 K": -184}, "vibrational_entropy_J_per_K_mol_atoms": {"50 K": 1.0, "100 K": 4.0, "200 K": 11.2, "298 K": 17.5, "600 K": 31.8, "1000 K": 43.7}, "isochoric_heat_capacity_J_per_K_mol_atoms": {"50 K": 2.3, "100 K": 7.0, "200 K": 13.9, "298 K": 17.8, "600 K": 22.5, "1000 K": 24.0}, "isochoric_specific_heat_at_298_K_J_per_g_K": 0.593, "mean_on_site_force_constant_N_per_m": {"Cu": 222, "Mg": 169, "As": 796, "O": 282}, "rms_displacement_along_one_axis_at_298_K_Å": {"Cu": 0.083, "Mg": 0.085, "As": 0.07, "O": 0.092}, "rms_displacement_along_one_axis_at_0_K_Å": {"Cu": 0.042, "Mg": 0.052, "As": 0.035, "O": 0.058}, "rms_displacement_by_axis_at_298_K_Å": {"Cu": {"a": 0.069, "b": 0.08, "c": 0.097}, "Mg": {"a": 0.088, "b": 0.086, "c": 0.082}, "As": {"a": 0.066, "b": 0.072, "c": 0.072}, "O": {"a": 0.09, "b": 0.092, "c": 0.098}}}, "structure": {"cell": {"a": 5.06, "b": 5.334, "c": 6.621, "alpha": 69.42, "beta": 87.14, "gamma": 68.8}, "sites": [["Cu", "1a", 0, 0, 0], ["Mg", "2i", 0.2729, 0.232, 0.3127], ["As", "2i", 0.3658, 0.3594, 0.7744], ["O", "2i", 0.1359, 0.6929, 0.6535], ["O", "2i", 0.2358, 0.2054, 0.0102], ["O", "2i", 0.3138, 0.6296, 0.1664], ["O", "2i", 0.4073, 0.1576, 0.6198]], "relaxed_in": "r²SCAN", "starting_structure": "a calculated one from the Open Quantum Materials Database"}, "ground_state": {"method": "r²SCAN", "program": "dft", "energy_above_hull_meV_per_atom": 0, "magnetic_order": "antiferromagnetic"}, "notes_on_the_results": {"notes": ["The zone's boundary is listed only where a wave doubles the cell. The softest mode there has 37% of its kinetic energy on As, 28% on O, 21% on Cu and 13% on Mg.", "The forces are those of its calculated antiferromagnetic order at 0 K.", "The remaining notes are on the crystal's structure and ground state.", "Without a U, the gap in r²SCAN of a compound with moments on an open d shell can be several times too narrow."]}, "run_times": {"this_property": ["r²SCAN single point, 190 runs (spin-polarised): from 22 s (26 atoms, 72 k-points) to 3.0 min (52 atoms, 36 k-points) on 16 vCPUs, summing to 2.7 h.", "PBEsol+U single point, 3 runs (26 atoms, spin-polarised): from 7 s (36 k-points) to 22 s (144 k-points) on 16 vCPUs (AMD EPYC), summing to 39 s.", "PBEsol+U search for the lowest filling of the orbitals (26 atoms, 12 k-points, spin-polarised, light settings): 22 s on 4 vCPUs (AMD EPYC).", "PBEsol+U relaxation (26 atoms, 36 k-points, spin-polarised, 6 steps): 21 s on 16 vCPUs (AMD EPYC).", "PBEsol+U single point with band energies, 2 runs (26 atoms, 144 k-points, spin-polarised): 27 s (bands at 29 k-points) and 36 s (bands at 129 k-points) on 16 vCPUs (AMD EPYC).", "PBEsol+U DFPT permittivity and Born charges with their ground state (26 atoms, 60 k-points, further k-points of its own for the field's response, spin-polarised): 1.9 min on 16 vCPUs (AMD EPYC).", "phonopy, phonon spectrum and thermal properties from given force constants (13 atoms): 7 s on 4 vCPUs (AMD EPYC).", "phonopy, phonon density of states from given force constants (13 atoms): 4 s on 4 vCPUs (AMD EPYC).", "phonopy, phonon dispersion from given force constants (13 atoms): 2 s on 4 vCPUs (AMD EPYC).", "Together these used 44 vCPU-hours."]}}